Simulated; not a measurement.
{"formula": "LiPb2B5O10", "space_group": "P2_1/m", "property": "large polarons", "method": {"name": "r²SCAN, by Fröhlich's model and Feynman's solution of it, from the band masses, the Born charges and the vibrations at Γ", "program": "dft", "known_error": "In our tests on six simple semiconductors and halides, the electrons' coupling lay within 20% of the value that follows from measurements in five (listed by Devreese, arXiv:cond-mat/0004497) and was half of it in CuCl (whose measured phonon we took from memory), and holes, edges of d or f bands and compounds of Pb, Bi or Po weren't tested."}, "notes": ["Spin–orbit coupling is left out. Where an edge is made of the levels of Pb, other than s levels, it can change that carrier's mass severalfold, and the other values change with the mass.", "Masses are in electron masses, at the polar phonons' energy from each band edge, and α is the Fröhlich coupling. The model leaves out short-range forces, which can trap a carrier whatever its α.", "Here k is in the reciprocal vectors of the cell that is given.", "The remaining notes are on the crystal's structure and ground state.", "The gap in r²SCAN is typically 20 to 30% too narrow, by our tests.", "With spin–orbit coupling a gap in r²SCAN is usually too narrow, so it needn't be nearer the real one than the gap without."], "structure": {"cell": {"a": 4.415, "b": 14.066, "c": 6.897, "beta": 107.79}, "sites": [["Li", "2e", 0.0681, 0.25, 0.0225], ["Pb", "4f", 0.392, 0.5814, 0.6898], ["B", "2e", 0.3385, 0.25, 0.4897], ["B", "4f", 0.031, 0.5763, 0.1842], ["B", "4f", 0.4672, 0.1615, 0.8173], ["O", "2e", 0.3063, 0.25, 0.2906], ["O", "2e", 0.4005, 0.25, 0.9002], ["O", "4f", 0.1752, 0.5085, 0.3213], ["O", "4f", 0.1869, 0.6415, 0.1025], ["O", "4f", 0.3015, 0.0805, 0.8805], ["O", "4f", 0.3666, 0.1644, 0.593]], "relaxed_in": "r²SCAN", "starting_structure": "a calculated one from the Materials Cloud three-dimensional crystals database, as copied in the data set Massive Atomic Diversity"}, "values": {"electron_frohlich_coupling": 4.59, "electron_polaron_binding_meV": 180, "electron_polaron_mass_m_e": 2.3, "hole_frohlich_coupling": 8.52, "hole_polaron_binding_meV": null, "hole_polaron_mass_m_e": null, "mean_longitudinal_polar_phonon_meV": 37}, "ground_state": {"method": "r²SCAN", "program": "dft", "energy_above_hull_meV_per_atom": 0, "magnetic_order": "none"}, "notes_on_the_results": {"notes": ["ε∞ is 3.39 and ε₀ is 23.1, and 1/ε∞ − 1/ε₀, as a mean over directions, is 0.248. The longitudinal polar modes that screen most lie between 12 and 165 meV. One mean stands for them only roughly.", "Electrons, at the zone-boundary point k = (0, 0, 0.5): the conductivity mass is 0.72, and α uses ⟨√m⟩² = 0.72. Summed over the polar modes, α is 4.59, and with a mean phonon of 37 meV the length √(ħ/2mω) is 12.0 Å. The polaron is bound by 180 meV, and its mass is 2.3.", "Holes, at the zone-boundary point k = (0.5, 0, 0): the conductivity mass is 2.3, and α uses ⟨√m⟩² = 2.4. Summed over the polar modes, α is 8.52, and with a mean phonon of 36 meV the length √(ħ/2mω) is 6.6 Å. The polaron is bound by 386 meV, and its mass is 160. By direction and band, the masses run from about 1.3 to 4.3 or more, so one mass stands for them only roughly. The polaron's binding and mass count as no value, since so strongly coupled a carrier may well trap itself and hop, which a large polaron's model doesn't describe. Another valley at Γ, 0.13 eV further from the gap, is left out."]}, "run_times": {"this_property": ["r²SCAN DFPT Γ-point phonons, permittivity and Born charges with their ground state (36 atoms, 24 k-points, further k-points of its own for the field's response): 69 s on 16 vCPUs (AMD EPYC).", "r²SCAN single point with band energies, 2 runs (36 atoms, 24 k-points, bands at 105 k-points): 14 to 34 s each on 16 vCPUs.", "r²SCAN single point with band energies, 3 runs (36 atoms, 24 k-points, bands at 5 k-points): 24 to 31 s each on 4 vCPUs (Intel Xeon), summing to 80 s.", "Together these used 37 vCPU-minutes."]}}